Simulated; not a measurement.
{"formula": "KMgP3O9", "space_group": "P-6c2", "property": "point defect", "of": {"defect": "interstitial H"}, "method": {"name": "DD-RSH-CAM supercell at one k-point, with the atoms held where r²SCAN left them after a search in PBEsol, and corrected for its size", "program": "VASP 6.6.1, with our DFT code for the band gap and the permittivities, and pydefect 0.10.1 for the correction", "known_error": "Hydrogen's levels were 0.13 eV from measured ones on average in eight semiconductors, though in wide gaps it came out deep where a shallow state is also seen."}, "notes": ["Charges from +1 to −1 were calculated, in a supercell of 84 atoms whose images lie 9.8 Å apart. There, at one mean-value k-point, away from Γ, VASP relaxed twelve defect structures with PBEsol, and then, with r²SCAN, the best at each charge that the defect held. A relaxation stops, often at its first step in the second functional, once it is predicted to gain under 4 meV more in the first or 8 meV in the second, and that gain is counted. One that runs out of steps may have up to 50 meV left. The size correction (after Kumagai and Oba) uses a static permittivity of 4.9 to 5.3 by axis.", "VASP then ran DD-RSH-CAM on four of the defect's structures and on the perfect cell, with the atoms held. Those are the states that were stable in r²SCAN or might become so, and the hybrid hasn't tested any other charge. The valence-band top is the perfect cell's highest level, moved by r²SCAN's step from its k-point to the true top, and the gap of 10.1 eV is DD-RSH-CAM's by our DFT code. DD-RSH-CAM's share of exact exchange falls from 100% at short range to 43% at long range, which is the inverse of the crystal's electronic permittivity, and is half way between at 0.3 Å.", "Only its likeliest places were calculated, so a lower one may have been missed. Only the nearest neighbours are listed, so longer bonds may be left out.", "In our tests on nine oxides of Zn, Cd or main-group metals, DD-RSH-CAM's gap was always wider than the measured one, by 0.7 eV on average. So this gap may be too wide, and levels may lie nearer one edge or both than is given.", "The remaining notes are on the crystal's structure and ground state.", "A real form can lie above another if it is made at high pressure or temperature. DFT can also misrank two forms, as r²SCAN puts rutile above anatase, and hcp Co above bcc.", "The gap in r²SCAN is typically 20 to 30% too narrow, by our tests."], "caution": "Some of these results are doubtful; see the notes after them.", "values": {"host_band_gap_eV": 10.13, "stable_charges": [1, -1], "transition_levels": [{"charges": "+1/-1", "above_valence_band_eV": 6.18, "below_conduction_band_eV": 3.94}]}, "structure": {"cell": {"a": 6.623, "c": 9.822}, "sites": [["K", "2a", 0, 0, 0], ["Mg", "2c", "1/3", "2/3", 0], ["P", "6k", 0.4416, 0.049, 0.25], ["O", "6k", 0.4275, 0.2839, 0.25], ["O", "12l", 0.0741, 0.4115, 0.12]], "relaxed_in": "r²SCAN", "starting_structure": "a measured one from the Crystallography Open Database"}, "ground_state": {"method": "r²SCAN", "program": "our DFT code", "energy_above_hull_meV_per_atom": 6, "magnetic_order": "none"}, "notes_on_the_results": {"notes": ["As the Fermi level rises through the gap, the defect's charge goes from +1 to −1. (+1/−1) lies 6.18 eV above the valence-band top and 3.94 eV below the conduction-band bottom. It takes more than one electron at once (negative U), and there the charge 0 lies 1.70 eV higher.", "Counting from the valence-band top, the study from r²SCAN's energies, in HSE06's gap of 7.0 eV, has (+1/−1) at 3.87 eV. That puts (+1/−1) 3.15 eV below HSE06's conduction-band bottom.", "At a charge of +1, it has 1 O at 1.07 Å. At a charge of −1, it has 1 P at 1.42 Å, and one P atom has moved 0.9 Å towards it.", "At a charge of −1, DD-RSH-CAM leaves a force of 1.7 eV/Å, net of any in the perfect cell, on an atom, so that state might gain up to some tenths of an eV by relaxing.", "The remaining notes are on the crystal's structure and ground state.", "The crystal lies 6 meV per atom above another structure of this formula, one from our own calculations in space group R3."]}, "run_times": {"this_property": ["Our DFT code, r²SCAN DFPT permittivity and Born charges with their ground state (28 atoms, 48 k-points, further k-points of its own for the field's response): 17 s on 16 vCPUs (AMD EPYC).", "Our DFT code, RPA@r²SCAN dielectric matrix at one q-point with its ground state (28 atoms, 4 k-points, 1,556 empty bands, 150 eV screening cutoff): 70 s on 16 vCPUs (Intel Xeon).", "Our DFT code, DD-RSH-CAM single point (28 atoms, 18 k-points): 42 s on 16 vCPUs (AMD EPYC).", "Our DFT code, DD-RSH-CAM's screened stand-in single point with band energies (28 atoms, 18 k-points, bands at 1 k-point): 60 s on 16 vCPUs (AMD EPYC).", "Our DFT code, r²SCAN single point (28 atoms, 48 k-points): 18 s on 4 vCPUs (AMD EPYC).", "Our DFT code, HSE06 single point with band energies (28 atoms, 18 k-points, bands at 1 k-point): 48 s on 16 vCPUs (AMD EPYC).", "Our DFT code, r²SCAN single point with band energies (28 atoms, 75 k-points, bands at 4 k-points): 18 s on 4 vCPUs (AMD EPYC).", "Our DFT code, r²SCAN DFPT Γ-point phonons, permittivity and Born charges with their ground state (28 atoms, 48 k-points, further k-points of its own for the field's response): 70 s on 16 vCPUs (AMD EPYC).", "pydefect, finite-size charge corrections, 21 runs: 2 to 3 s each on 4 vCPUs, summing to 45 s.", "Its runs, timed or not, include those on the perfect crystal, and the semilocal search for the defect's structures."]}}